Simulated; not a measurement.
{"formula": "AgTe", "space_group": "Pnma", "property": "relaxed structure and ground state", "method": {"name": "OFR2", "program": "VASP 6.6.1", "in_general": "The crystal is relaxed with density functional theory in VASP, a plane-wave PAW code, using OFR2, a meta-GGA functional that takes the density's Laplacian in place of the orbitals' kinetic energy, with spin. DFT starts from a learned potential's guess (PET-MAD or PET-OMat) where that lies near the starting structure, and from the starting structure too where the guess goes far. A few collinear magnetic orders are tried wherever a moment survives, and the relaxation keeps the starting symmetry unless such an order lowers it. All this is at 0 K, for perfectly ordered crystals, without zero-point energy, spin–orbit coupling, a Hubbard U or long-range dispersion forces. VASP gives the energies, forces and stresses, and our own optimiser moves the atoms and the cell, with the stress corrected for the finite cutoff. In our tests 14 of 17 magnets with up to four atoms gave a result, for 4 to 38 core-hours each, and most larger ones hadn't after three hours on 16 CPUs. Its stress missed its energy's slope by enough to move the volumes of elemental H, Mn and Fe by 4 to 5%, and its forces on Zr were noisy by up to 0.08 eV/Å. Two elements that it doesn't take here converged in it to energies that seem too low by over 0.1 eV per atom, and a compound could do the same.", "caveats": ["Spin–orbit coupling, which is left out, may narrow or close this gap. In our tests on 257 tellurides, pooled over methods from PBE and r²SCAN to hybrids and G₀W₀, it took 0.2 eV off the gap in the median, and up to 0.6.", "In our tests this functional took one or more elements, which it isn't run on, to energies that seem too low by over 0.1 eV per atom. A compound could do the same."]}, "structure": {"cell": {"a": 19.754, "b": 8.892, "c": 4.673}, "sites": [["Ag", "4c", 0.0598, 0.25, 0.2145], ["Ag", "4c", 0.3437, 0.25, 0.2132], ["Ag", "8d", 0.0704, -0.0014, 0.5944], ["Te", "4c", 0.2417, 0.25, 0.8021], ["Te", "4c", 0.4784, 0.25, 0.7952], ["Te", "8d", 0.1582, 0.0219, 0.0579]], "relaxed_in": "OFR2", "starting_structure": "a measured one from the Crystallography Open Database", "before_relaxation": {"space_group": "Pnma", "cell": {"a": 20.1, "b": 8.882, "c": 4.614}, "sites": [["Ag", "4c", 0.0513, 0.25, 0.1669], ["Ag", "4c", 0.3442, 0.25, 0.2433], ["Ag", "8d", 0.0656, 0.0201, 0.6499], ["Te", "4c", 0.2368, 0.25, 0.851], ["Te", "4c", 0.4664, 0.25, 0.8417], ["Te", "8d", 0.1578, 0.0228, 0.0999]]}}, "values": {"volume_Å3_per_atom": 25.65, "density_g_per_cm3": 7.62, "formation_energy_eV_per_atom": -0.044, "band_gap_eV": 0.46, "least_direct_gap_eV": 0.46, "magnetic_order": "none"}, "measured": ["Measured at an unlisted temperature: a = 20.100 Å, b = 8.882 Å and c = 4.614 Å (Bindi et al., American Mineralogist 89, 1043, 2004; COD 9003495). The relaxed volume is 0.3% smaller. In the measured cell, the relaxed fractional coordinates put the farthest atom 0.33 Å from its measured place. One Ag atom's 2 nearest Ag in the measured crystal lie at a mean of 3.04 Å, and in the relaxed one the same atoms lie at a mean of 2.84 Å. Either the calculation or the measurement may be at fault, since published coordinates are often much less sure than the cell."], "notes_on_the_results": {"notes": ["Relaxed AgTe: space group Pnma, 32 atoms in the primitive cell, 25.65 Å³ per atom, 7.62 g/cm³", "Neighbours: Ag1 has 4 Te (1 at 2.80, 1 at 2.87 and 2 at 2.90 Å) and 4 Ag (2 at 2.86 and 2 at 3.51 Å). Ag2 has 5 Te (3 at 2.78 to 2.91 and 2 at 3.30 to 3.41 Å) and 2 Ag at 2.84 Å [3 more Te at 3.80 to 3.90 Å]. Ag3 has 4 Te at 2.78 to 3.06 Å and 4 Ag (3 at 2.84 to 2.92 and 1 at 3.51 Å). Te1 has 2 Ag at 2.78 and 3.41 Å and 4 Te (2 at 2.87 and 2 at 3.33 Å). Te2 has 7 Ag (6 at 2.79 to 2.93 and 1 at 3.30 Å). Te3 has 4 Ag at 2.78 to 3.06 Å and 2 Te at 2.87 and 3.33 Å.", "Formation energy: −0.044 eV per atom, from fcc Ag (space group Fm-3m) and trigonal Te (space group P3_121).", "Magnetism: no moments survive from a start with parallel spins.", "Band gap (OFR2): 0.46 eV, direct, at Γ. The valence bands are as high at a point near k = (0, 0, 0.33), to within 0.01 eV. Spin–orbit coupling, which is left out, may narrow or close this gap. In our tests on 257 tellurides, pooled over methods from PBE and r²SCAN to hybrids and G₀W₀, it took 0.2 eV off the gap in the median, and up to 0.6. Here k is in the reciprocal axes of the conventional cell."]}, "run_times": {"this_calculation": ["The learned potential PET-MAD, first guess at the structure, which DFT may not use (32 atoms): 17 s on 4 vCPUs (Intel Xeon).", "VASP, OFR2 single point, 3 runs (32 atoms): from 17 min (30 k-points) to 37 min (48 k-points) on 16 vCPUs (AMD EPYC), summing to 77 min.", "The learned potential PET-OMat, finite-difference Hessian to precondition DFT's relaxation (32 atoms): 10 s on 4 vCPUs (Intel Xeon).", "VASP, OFR2 relaxation (32 atoms, 12 k-points, 8 steps): 62 min on 16 vCPUs (AMD EPYC).", "VASP, OFR2 single point with band energies (32 atoms, 30 k-points, bands at 71 k-points): 67 min on 16 vCPUs (AMD EPYC).", "Together these used 55 vCPU-hours."]}}